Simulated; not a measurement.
{"series": "The ions of M(CO)(NH3), in the gas", "what_changes": "the central atom, M", "about": "These values are gathered from the members' own records, and the series may have further members that aren't given here. A pair of members is compared in the methods that have both. The methods disagree on it if two put it in opposite orders, each by more than any stated margin, and it's otherwise too close to tell if one is within that margin. Signs are counted likewise. A percentage is null where the mean size is within the margin. Agreement between methods doesn't show that they're right.", "quantities": [{"quantity": "the vertical ionisation energy, in eV", "methods_and_checks": ["Single points in PySCF, in a triple-zeta basis with diffuse functions (quadruple zeta for CCSD(T)), on ωB97X-D3(BJ) structures, with a shared spin–orbit shift and, unless the value is vertical, zero-point energy. A member may never have been made. The check that follows covers only the members that are marked as within it. On 24 measured vertical ionisation energies of transition metals' compounds (d⁰ and d¹⁰ halides and oxides, metallocenes and two carbonyls), ωB97M-V is off by a mean of 0.22 eV (2.3%), which passes the limit of 5% that was set beforehand, as do its trends."], "agreement": {"margin": 0.05, "all methods": {"on_each_pair's_order": {"agree": 9}}, "PBE0-D3(BJ) against ωB97M-V": {"on_each_pair's_order": {"agree": 9}, "mean_difference": -0.008, "mean_absolute_difference_as_percent_of_the_mean_size": 1.7}, "r²SCAN-D4 against ωB97M-V": {"on_each_pair's_order": {"agree": 9}, "mean_difference": 0.048, "mean_absolute_difference_as_percent_of_the_mean_size": 2.8}, "B2GP-PLYP-D3(BJ) against ωB97M-V": {"on_each_pair's_order": {"agree": 10, "disagree": 0}, "mean_difference": 0.124, "mean_absolute_difference_as_percent_of_the_mean_size": 2.4}, "CCSD(T) against ωB97M-V": {"on_each_pair's_order": {"agree": 10, "disagree": 0}, "mean_difference": 0.076, "mean_absolute_difference_as_percent_of_the_mean_size": 1.7}}}, {"quantity": "the adiabatic ionisation energy, in eV", "methods_and_checks": ["Single points in PySCF, in a triple-zeta basis with diffuse functions (quadruple zeta for CCSD(T)), on ωB97X-D3(BJ) structures, with a shared spin–orbit shift and, unless the value is vertical, zero-point energy. A member may never have been made. Each ion has the lowest form that any start reached. Other isomers weren't searched for, and may lie lower. The check that follows covers only the members that are marked as within it. On 23 measured adiabatic ionisation energies of transition metals' compounds (small oxides, carbonyls, Cp compounds and three monofluorides), ωB97M-V is off by a mean of 0.22 eV (2.9%), which passes the limit of 5% that was set beforehand, as do its trends."], "agreement": {"margin": 0.05, "all methods": {"on_each_pair's_order": {"agree": 9, "disagree": 0}}, "PBE0-D3(BJ) against ωB97M-V": {"on_each_pair's_order": {"agree": 10, "disagree": 0}, "mean_difference": 0.062, "mean_absolute_difference_as_percent_of_the_mean_size": 2.4}, "r²SCAN-D4 against ωB97M-V": {"on_each_pair's_order": {"agree": 9, "disagree": 0}, "mean_difference": 0.166, "mean_absolute_difference_as_percent_of_the_mean_size": 4.4}, "B2GP-PLYP-D3(BJ) against ωB97M-V": {"on_each_pair's_order": {"agree": 10, "disagree": 0}, "mean_difference": 0.188, "mean_absolute_difference_as_percent_of_the_mean_size": 3.2}, "CCSD(T) against ωB97M-V": {"on_each_pair's_order": {"agree": 10, "disagree": 0}, "mean_difference": 0.13, "mean_absolute_difference_as_percent_of_the_mean_size": 2.6}}}, {"quantity": "the adiabatic electron affinity, in eV"}, {"quantity": "the peak of the total cross section for ionisation by electrons, in Å²", "methods_and_checks": ["The binary-encounter-Bethe (BEB) model, on PySCF's Hartree–Fock orbitals with its threshold moved to DFT's ionisation energy, or on G₀W₀'s levels from ωB97X-D3(BJ). Both have core potentials beyond Ne. On 1 measured peak cross section of a transition metal's compound, BEB on Hartree–Fock's levels is off by 0.30 Å² (2.0%), but that is too few to judge."], "agreement": {"BEB on G₀W₀'s levels against BEB on Hartree–Fock's levels": {"on_each_pair's_order": {"agree": 7, "disagree": 2}, "mean_difference": 2.74, "mean_absolute_difference_as_percent_of_the_mean_size": 21.9}}}, {"quantity": "the mean static electronic polarisability, in Å³", "methods_and_checks": ["ωB97M-V without its VV10 term, in PySCF, with all electrons in x2c-TZVPPall and diffuse functions. The polarisability is the electronic part alone, from the dipole in small static fields. The check that follows covers only the members that are marked as within it. On 16 measured polarisabilities (of hydrides, halides, three metallocenes and OsO4), ωB97M-V is off by a mean of 0.31 Å³ (3.6%), which passes the limit of 6% that was set beforehand, as do its trends."]}]}